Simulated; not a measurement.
{"material": "CuAl2", "structure_type": "θ phase", "space_group": "I4/mcm (140)", "method": "Plane-wave PAW DFT, on a perfect, fully ordered crystal. r²SCAN, PBEsol and RPBE each relaxed it at 0 K within its space group, and searched its primitive cell for a lower electronic or magnetic state. Each keeps its own lattice. The main method is r²SCAN, whose lattice and moments any further method takes, with no such search. Spin–orbit coupling is left out unless it's named. The linearised Boltzmann equation was solved with harmonic phonons and their couplings from density-functional perturbation theory. It leaves out thermal expansion, anharmonicity, defects, and scattering by other electrons or by spins. A mean resistivity is that of the mean conductivity. A mean free path is the Fermi surface's ρλ over the resistivity, unless it's weighted by the current.", "lab_check": "This method missed its lab check. At room temperature the main method differed from the measured phonon-limited resistivities of 10 compounds by a factor of 1.6 on average (7 too low). Studies of one compound can differ by 70%. It differed from 16 less certain values, most of which include defects' resistance, by a factor of 1.9 on average (15 too low).", "conventional_cell_by_method": {"r²SCAN": {"a_A": 6.0014, "c_A": 4.7997}, "PBEsol": {"a_A": 6.0002, "c_A": 4.817}, "RPBE": {"a_A": 6.1073, "c_A": 4.9126}}, "primitive_cell_in_r²SCAN": {"vectors_A": [[-3.0007, 3.0007, 2.3999], [3.0007, -3.0007, 2.3999], [3.0007, 3.0007, -2.3999]], "fractional_sites": [["Cu", 0.25, 0.25, 0.0], ["Cu", 0.75, 0.75, 0.0], ["Al", 0.6592, 0.1592, 0.8185], ["Al", 0.3408, 0.8408, 0.1815], ["Al", 0.1592, 0.3408, 0.5], ["Al", 0.8408, 0.6592, 0.5]]}, "by_method": {"r²SCAN": {"resistivity_uohm_cm": {"295 K": {"along a": 5.51, "along c": 5.27, "mean": 5.43}, "373 K": {"along a": 7.18, "along c": 6.86, "mean": 7.07}, "673 K": {"along a": 13.4, "along c": 12.8, "mean": 13.2}}, "at_295_K": {"mean_free_path_nm": {"along a": 15.3, "along c": 13.0}, "current_weighted_mean_free_path_nm": {"along a": 16.8, "along c": 14.6}}, "on_the_0_K_Fermi_surface": {"electron_phonon_coupling": 0.405, "transport_coupling": {"along a": 0.371, "along c": 0.404}, "log_mean_phonon_meV": 21.2, "squared_plasma_energy_eV2": {"along a": 72.5, "along c": 82.8}}}, "PBEsol": {"resistivity_uohm_cm": {"295 K": {"along a": 5.07, "along c": 4.88, "mean": 5.01}, "373 K": {"along a": 6.62, "along c": 6.36, "mean": 6.53}, "673 K": {"along a": 12.4, "along c": 11.9, "mean": 12.2}}, "at_295_K": {"mean_free_path_nm": {"along a": 16.0, "along c": 13.4}, "current_weighted_mean_free_path_nm": {"along a": 17.3, "along c": 15.0}}, "on_the_0_K_Fermi_surface": {"electron_phonon_coupling": 0.378, "transport_coupling": {"along a": 0.345, "along c": 0.379}, "log_mean_phonon_meV": 21.3, "squared_plasma_energy_eV2": {"along a": 73.1, "along c": 84.2}}}, "RPBE": {"resistivity_uohm_cm": {"295 K": {"along a": 5.68, "along c": 5.32, "mean": 5.55}, "373 K": {"along a": 7.38, "along c": 6.9, "mean": 7.21}, "673 K": {"along a": 13.8, "along c": 12.8, "mean": 13.4}}, "at_295_K": {"mean_free_path_nm": {"along a": 14.5, "along c": 12.2}, "current_weighted_mean_free_path_nm": {"along a": 15.6, "along c": 13.5}}, "on_the_0_K_Fermi_surface": {"electron_phonon_coupling": 0.421, "transport_coupling": {"along a": 0.38, "along c": 0.417}, "log_mean_phonon_meV": 19.9, "squared_plasma_energy_eV2": {"along a": 72.8, "along c": 86.1}}}}, "mean_resistivity_at_295_K": {"range_across_methods_as_percent_of_their_mean": 10.0, "over_copper's_in_the_same_functional": {"r²SCAN": 3.27, "PBEsol": 3.09, "RPBE": 2.98}}, "convergence_in_r²SCAN_at_295_K": {"meshes": {"electrons": [16, 16, 16], "phonons": [4, 4, 4], "scattering": [16, 16, 16]}, "compared_with": {"electrons": [24, 24, 24], "phonons": [6, 6, 6], "scattering": [24, 24, 24]}, "largest_change_of_the_resistivity_along_an_axis_percent": 0.0}, "run_times": ["r²SCAN relaxation of the crystal, with a search for lower electronic states, in the DFT code (6 atoms): 178 s on 16 vCPUs (AMD EPYC).", "PBEsol relaxation of the crystal, with a search for lower electronic states, in the DFT code (6 atoms): 71 s on 32 vCPUs (AMD EPYC).", "RPBE relaxation of the crystal, with a search for lower electronic states, in the DFT code (6 atoms): 65 s on 32 vCPUs (AMD EPYC).", "r²SCAN phonons and phonon-limited resistivity, in the DFT code, 3 runs (6 atoms): 1,043 to 6,156 s each on 32 vCPUs (AMD EPYC).", "PBEsol phonons and phonon-limited resistivity, in the DFT code, 2 runs (6 atoms): 491 to 715 s each on 32 vCPUs (AMD EPYC).", "RPBE phonons and phonon-limited resistivity, in the DFT code, 2 runs (6 atoms): 509 to 843 s each on 32 vCPUs (AMD EPYC)."]}